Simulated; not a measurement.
{"formula": "C8H5BrN2S", "space_group": "P-1", "property": "electric field gradients and quadrupole couplings", "method": {"name": "r²SCAN+rVV10", "program": "dft", "known_error": "In our tests on 74 crystals, 83 quadrupole couplings of various elements lay typically 10% from the measured ones, and within 25% four times in five, though small ones can be far off."}, "notes": ["The gradients are for atoms at rest. Vzz is the tensor's principal value of largest size. A coupling is the size of eQVzz/h, for the isotope's tabulated quadrupole moment Q (Stone, IAEA, INDC(NDS)-0833, 2021). A site's number counts its element's sites in the structure's order.", "Our tests had no ²H, and no ¹⁴N in a molecule. Where water or a CH₃, NH₃ or NH₄ group turns, a measured coupling is an average, and can be far smaller.", "The remaining notes are on the crystal's structure and ground state.", "In a crystal of molecules, the gap in r²SCAN+rVV10 was typically 35 to 45% narrower than by G₀W₀ in our tests."], "structure": {"cell": {"a": 5.752, "b": 7.117, "c": 9.875, "alpha": 84.89, "beta": 87.77, "gamma": 78.85}, "sites": [["C", "2i", 0.0002, 0.2657, 0.4571], ["C", "2i", 0.0047, 0.8586, 0.1653], ["C", "2i", 0.0206, 0.6571, 0.7647], ["C", "2i", 0.075, 0.7539, 0.4008], ["C", "2i", 0.079, 0.1543, 0.7012], ["C", "2i", 0.2163, 0.264, 0.2413], ["C", "2i", 0.3086, 0.6809, 0.3614], ["C", "2i", 0.3747, 0.7011, 0.2255], ["H", "2i", 0.112, 0.6004, 0.8577], ["H", "2i", 0.1136, 0.07, 0.9146], ["H", "2i", 0.2622, 0.092, 0.6782], ["H", "2i", 0.4369, 0.6096, 0.4352], ["H", "2i", 0.4445, 0.3561, 0.8061], ["N", "2i", 0.1397, 0.6564, 0.6433], ["N", "2i", 0.2277, 0.7873, 0.1274], ["S", "2i", 0.2928, 0.188, 0.4056], ["Br", "2i", 0.4427, 0.2362, 0.1]], "relaxed_in": "r²SCAN+rVV10", "starting_structure": "a measured one from the Crystallography Open Database"}, "values": {"sites": {"C1": {"Vzz_1e21_V_per_m2": -2.0, "asymmetry": 0.36}, "C2": {"Vzz_1e21_V_per_m2": 3.11, "asymmetry": 0.6}, "C3": {"Vzz_1e21_V_per_m2": -1.8, "asymmetry": 0.51}, "C4": {"Vzz_1e21_V_per_m2": 3.0, "asymmetry": 0.54}, "C5": {"Vzz_1e21_V_per_m2": 2.54, "asymmetry": 0.23}, "C6": {"Vzz_1e21_V_per_m2": 2.14, "asymmetry": 0.41}, "C7": {"Vzz_1e21_V_per_m2": 2.84, "asymmetry": 0.19}, "C8": {"Vzz_1e21_V_per_m2": 3.09, "asymmetry": 0.56}, "H1": {"Vzz_1e21_V_per_m2": 2.86, "asymmetry": 0.09, "isotope": "2H", "quadrupole_coupling_size_MHz": 0.198, "highest_NQR_line_MHz": 0.153}, "H2": {"Vzz_1e21_V_per_m2": 2.75, "asymmetry": 0.08, "isotope": "2H", "quadrupole_coupling_size_MHz": 0.19, "highest_NQR_line_MHz": 0.146}, "H3": {"Vzz_1e21_V_per_m2": 2.86, "asymmetry": 0.08, "isotope": "2H", "quadrupole_coupling_size_MHz": 0.198, "highest_NQR_line_MHz": 0.152}, "H4": {"Vzz_1e21_V_per_m2": 2.94, "asymmetry": 0.04, "isotope": "2H", "quadrupole_coupling_size_MHz": 0.203, "highest_NQR_line_MHz": 0.154}, "H5": {"Vzz_1e21_V_per_m2": 2.82, "asymmetry": 0.07, "isotope": "2H", "quadrupole_coupling_size_MHz": 0.195, "highest_NQR_line_MHz": 0.15}, "N1": {"Vzz_1e21_V_per_m2": -8.29, "asymmetry": 0.1, "isotope": "14N", "quadrupole_coupling_size_MHz": 4.1, "highest_NQR_line_MHz": 3.18}, "N2": {"Vzz_1e21_V_per_m2": -9.2, "asymmetry": 0.3, "isotope": "14N", "quadrupole_coupling_size_MHz": 4.55, "highest_NQR_line_MHz": 3.75}, "S": {"Vzz_1e21_V_per_m2": 15.4, "asymmetry": 0.52, "isotope": "33S", "quadrupole_coupling_size_MHz": 25.9, "highest_NQR_line_MHz": 13.5}, "Br": {"Vzz_1e21_V_per_m2": 83.5, "asymmetry": 0.04, "Vzz_axis": "towards a neighbouring C", "isotope": "79Br", "quadrupole_coupling_size_MHz": 623, "highest_NQR_line_MHz": 312}}}, "ground_state": {"method": "r²SCAN+rVV10", "program": "dft", "energy_above_hull_meV_per_atom": 333, "magnetic_order": "none"}, "notes_on_the_results": {"notes": ["By Löwdin's projections, Br's p orbital along the axis of Vzz holds 1.12 electrons, and the two across it 1.93 each on average. These counts move charge from anions to cations, so they compare only between sites with like neighbours, and to about 0.03 electron. In our tests such counts followed large changes of a gradient, but not always those of about 10%.", "The remaining notes are on the crystal's structure and ground state.", "Its volume ends 6% smaller than in the measured structure from which it began. The calculation leaves out thermal and zero-point expansion."]}, "run_times": {"this_property": ["r²SCAN+rVV10 single point with electric field gradients (34 atoms, 112 k-points): 14 s on 16 vCPUs (AMD EPYC).", "r²SCAN+rVV10 single point (34 atoms, 112 k-points): 33 s on 16 vCPUs (AMD EPYC).", "Together these used 13 vCPU-minutes."]}}